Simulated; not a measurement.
{"material": "amorphous Sc₂O₃ on monolayer WSe₂", "family": "amorphous insulators on monolayer channels", "design": {"channel": "WSe2", "host": "Sc", "guest": null, "share": 0.3, "nitrogen": 0}, "what": "one periodic stack of amorphous Sc₂O₃ and monolayer WSe₂, with two interfaces", "formula": "Sc50W12H8O79Se24", "method": "A stack is periodic, with one perfect trigonal prismatic sheet of 12 formula units between the two faces of a film of the insulator. The film was melted and quenched alone by the learned potential PET-MAD, with every mass set to 25 u, and four hydrogens on each face, which extra anions balance (two H₂O in an oxide). Restraints kept it within 21 Å, the anions apart, and each hydrogen on an anion near its face. That potential, with D3's dispersion, laid the sheet on the film and set the stack's height. Then r²SCAN+rVV10 relaxed its atoms for up to about eight steps at Γ, and r²SCAN at one other k-point lined up the sheet and the film's middle by the potentials at their atoms. The insulator's edges are medians over 6 cells of the glass alone, which PET-MAD quenched and r²SCAN relaxed. They are from PBE0 with 1/ε∞ of exact exchange, in one snapshot of PET-MAD's zero-point and 300 K vibrations. The sheet is cut from the 2H crystal, as r²SCAN+rVV10 relaxes that. Its edges are the free sheet's in HSE06, each moved as spin–orbit coupling moves r²SCAN's. The code is our DFT code, but for the crystal, the spin–orbit shifts and the glass's ε∞, which are VASP's.", "check_against_measurements": {"summary": "This method failed its check, against 20 barriers for holes by photoemission on MoS₂ and WS₂ of one or more layers. A change of insulator was 1.31 eV off (root mean square), where 0.5 was allowed and predicting no change gives 1.28. The values were 1.0 eV off, and the worst, one each of TiO₂ and ZnO, 2.5 eV. Three changes of channel on silica were 0.95 eV off, against 0.57. Six conduction edges by internal photoemission were from 0.4 eV too low to 1.4 eV too high. These figures are from before hydrogen was tethered to the anions in the melt. The channel's gap, which the barrier for electrons subtracts, is unchecked, as are the density, the permittivity and the bonds.", "properties": {}}, "caveats": ["The barriers rest on the dipoles of the film's faces, which the potential and the assumed amount of hydrogen set, and the standard errors leave that out. The potential feels no long-range field, and nothing keeps a film unpolarised. So a stack's barriers are for the film's middle, between faces whose own can differ by 2 eV. An insulator that is grown on a sheet may meet it quite differently, and its screening of the sheet's gap isn't included.", "A stack has a gap if r²SCAN gives it over 0.3 eV at its one k-point. The others are averaged in, and the mean is unsound if they are the majority.", "By our own rule, a cell is partly crystallised if its cations' strongest Bragg peak is over half a perfect crystal's. Glassy ones have 0.15 to 0.4 of it, and some lie between.", "The hybrid's gaps of these glasses can miss those of real films by about 2 eV either way. Silica's is 9.9 eV against a measured 8.9 (Afanas'ev and Stesmans, 2000).", "The quick quench leaves defects in some films, such as molecules of water, or silicon with under four anions."], "this_stack": {"electron_barrier_ev": 1.826, "hole_barrier_ev": 2.188, "r2scan_gap_at_one_k_point_ev": 2.248}, "mean_of_all_stacks": {"electron_barrier_ev": 1.898, "hole_barrier_ev": 2.117, "percent_with_a_gap": 100.0}, "partly_crystallised": false, "strongest_bragg_peak_of_the_cations": 0.224, "closest_pair_across_without_hydrogen": {"atoms": "Se–O", "angstrom": 3.01}, "hydrogens_on_no_anion": 0, "quench_ps": 14.1, "structure_from_learned_potential": {"lattice_angstrom": [[11.424, 0.0, 0.0], [-5.712, 9.894, 0.0], [0.0, 0.0, 22.69]], "sites_fractional": [["W", 0.161, 0.6552, 0.062], ["Se", 0.8284, 0.3206, 0.9882], ["Se", 0.8276, 0.32, 0.1354], ["W", 0.3297, 0.9872, 0.0635], ["Se", 0.9942, 0.6543, 0.9888], ["Se", 0.9933, 0.651, 0.136], ["W", 0.162, 0.1538, 0.0637], ["Se", 0.8299, 0.8202, 0.9925], ["Se", 0.8272, 0.8204, 0.1357], ["W", 0.3286, 0.4868, 0.0623], ["Se", 0.9949, 0.1526, 0.9901], ["Se", 0.9948, 0.1549, 0.1363], ["W", 0.4938, 0.8202, 0.0624], ["Se", 0.1618, 0.4874, 0.9895], ["Se", 0.1618, 0.4887, 0.1346], ["W", 0.4947, 0.3204, 0.0628], ["Se", 0.1621, 0.9844, 0.9923], ["Se", 0.163, 0.9874, 0.1372], ["W", 0.6594, 0.6514, 0.0634], ["Se", 0.3271, 0.3189, 0.9895], ["Se", 0.3284, 0.3212, 0.1365], ["W", 0.8276, 0.9888, 0.0633], ["Se", 0.4954, 0.6536, 0.9893], ["Se", 0.4932, 0.6533, 0.1357], ["W", 0.6613, 0.1542, 0.0618], ["Se", 0.3286, 0.8214, 0.9888], ["Se", 0.3273, 0.8204, 0.1356], ["W", 0.8275, 0.4865, 0.0619], ["Se", 0.4939, 0.1538, 0.9892], ["Se", 0.4963, 0.1544, 0.1362], ["W", 0.9963, 0.8187, 0.0642], ["Se", 0.6607, 0.4871, 0.9891], ["Se", 0.6614, 0.486, 0.1363], ["W", 0.994, 0.3203, 0.0622], ["Se", 0.661, 0.9861, 0.9889], ["Se", 0.6601, 0.9881, 0.1357], ["O", 0.3577, 0.8144, 0.6826], ["O", 0.0422, 0.2525, 0.817], ["O", 0.5291, 0.5161, 0.5924], ["O", 0.0766, 0.6645, 0.265], ["O", 0.7313, 0.8239, 0.8644], ["Sc", 0.9398, 0.2901, 0.3392], ["Sc", 0.836, 0.8169, 0.7903], ["Sc", 0.3278, 0.8101, 0.5217], ["O", 0.4712, 0.2357, 0.5744], ["O", 0.3239, 0.4181, 0.5057], ["Sc", 0.198, 0.2537, 0.4556], ["O", 0.6505, 0.8163, 0.2508], ["O", 0.7263, 0.9097, 0.7621], ["O", 0.4667, 0.6549, 0.7132], ["O", 0.7623, 0.1386, 0.8304], ["O", 0.2118, 0.1895, 0.2854], ["Sc", 0.3522, 0.9404, 0.7414], ["Sc", 0.6135, 0.6357, 0.6757], ["Sc", 0.7171, 0.9658, 0.3077], ["O", 0.2681, 0.9043, 0.5895], ["O", 0.6008, 0.4484, 0.6877], ["O", 0.848, 0.9053, 0.3744], ["O", 0.058, 0.2818, 0.5061], ["O", 0.9997, 0.9984, 0.7674], ["Sc", 0.6364, 0.9284, 0.8336], ["O", 0.1348, 0.9908, 0.3671], ["Sc", 0.4315, 0.9255, 0.3159], ["O", 0.167, 0.8142, 0.4816], ["O", 0.151, 0.5427, 0.8413], ["Sc", 0.4436, 0.0594, 0.6113], ["Sc", 0.7791, 0.4935, 0.739], ["O", 0.4822, 0.1266, 0.6981], ["Sc", 0.0556, 0.6607, 0.8067], ["O", 0.113, 0.395, 0.272], ["O", 0.1538, 0.1169, 0.5976], ["O", 0.0458, 0.4987, 0.3608], ["Sc", 0.2421, 0.3542, 0.3259], ["O", 0.6304, 0.3262, 0.7794], ["O", 0.466, 0.0236, 0.5088], ["Sc", 0.5493, 0.4468, 0.3876], ["O", 0.6176, 0.0683, 0.2965], ["O", 0.3878, 0.7689, 0.258], ["Sc", 0.6546, 0.2504, 0.3388], ["Sc", 0.3398, 0.5712, 0.7864], ["Sc", 0.016, 0.4511, 0.6904], ["Sc", 0.4021, 0.6855, 0.4031], ["O", 0.5816, 0.0024, 0.6104], ["Sc", 0.0361, 0.2085, 0.6008], ["Sc", 0.1366, 0.9548, 0.811], ["O", 0.4986, 0.8209, 0.4807], ["Sc", 0.902, 0.117, 0.7542], ["O", 0.5411, 0.6226, 0.4259], ["O", 0.9706, 0.5025, 0.4863], ["O", 0.3383, 0.5531, 0.3367], ["O", 0.9897, 0.8936, 0.2664], ["O", 0.1503, 0.0847, 0.8797], ["Sc", 0.3361, 0.3193, 0.5932], ["O", 0.7413, 0.1009, 0.6982], ["Sc", 0.3114, 0.6232, 0.6543], ["Sc", 0.1869, 0.4798, 0.536], ["Sc", 0.6988, 0.8246, 0.4353], ["O", 0.5182, 0.3102, 0.3191], ["O", 0.3714, 0.6622, 0.5688], ["O", 0.9661, 0.3435, 0.6123], ["Sc", 0.2109, 0.6096, 0.2955], ["Sc", 0.5774, 0.0103, 0.4391], ["Sc", 0.1177, 0.7711, 0.6505], ["O", 0.8976, 0.1198, 0.2928], ["Sc", 0.6721, 0.9208, 0.5603], ["Sc", 0.1548, 0.0973, 0.6929], ["O", 0.2377, 0.8493, 0.8126], ["O", 0.8882, 0.3211, 0.749], ["O", 0.7788, 0.2186, 0.4051], ["Sc", 0.5896, 0.9002, 0.6939], ["O", 0.3123, 0.9874, 0.2853], ["Sc", 0.2093, 0.2506, 0.8265], ["O", 0.1964, 0.5252, 0.7251], ["O", 0.8407, 0.0979, 0.5747], ["Sc", 0.1428, 0.9584, 0.541], ["Sc", 0.1115, 0.6526, 0.4272], ["O", 0.4403, 0.7443, 0.8411], ["O", 0.007, 0.7148, 0.37], ["Sc", 0.4562, 0.2989, 0.7418], ["Sc", 0.3352, 0.1466, 0.335], ["O", 0.3714, 0.4188, 0.8003], ["Sc", 0.6341, 0.4063, 0.6054], ["O", 0.3291, 0.2699, 0.6764], ["O", 0.2516, 0.6189, 0.4668], ["Sc", 0.8457, 0.7422, 0.5388], ["O", 0.6655, 0.8178, 0.6369], ["O", 0.7447, 0.4652, 0.3736], ["Sc", 0.4907, 0.6047, 0.5217], ["O", 0.7887, 0.3966, 0.652], ["O", 0.8196, 0.6756, 0.4543], ["O", 0.571, 0.8727, 0.3741], ["Sc", 0.1228, 0.8427, 0.3025], ["O", 0.3442, 0.3119, 0.3911], ["O", 0.2788, 0.7585, 0.3636], ["Sc", 0.9144, 0.5385, 0.3182], ["Sc", 0.9776, 0.8488, 0.4171], ["O", 0.2585, 0.1298, 0.4879], ["O", 0.1172, 0.601, 0.6112], ["O", 0.7425, 0.0128, 0.4734], ["Sc", 0.9298, 0.3451, 0.8341], ["O", 0.8877, 0.4939, 0.8254], ["O", 0.686, 0.7657, 0.5233], ["O", 0.1743, 0.9273, 0.7078], ["O", 0.8266, 0.3471, 0.2923], ["O", 0.0827, 0.242, 0.38], ["O", 0.7623, 0.6669, 0.7342], ["O", 0.7579, 0.2854, 0.5382], ["O", 0.0001, 0.6176, 0.7185], ["O", 0.4772, 0.0982, 0.3931], ["O", 0.9985, 0.7978, 0.5971], ["O", 0.9758, 0.9199, 0.4973], ["Sc", 0.9226, 0.4822, 0.5728], ["Sc", 0.7654, 0.1995, 0.6209], ["O", 0.974, 0.7778, 0.8276], ["Sc", 0.4481, 0.1792, 0.4798], ["O", 0.5305, 0.9741, 0.7747], ["Sc", 0.6637, 0.1758, 0.7594], ["O", 0.2774, 0.1469, 0.7785], ["Sc", 0.8592, 0.2157, 0.4885], ["Sc", 0.7828, 0.4834, 0.4622], ["O", 0.0266, 0.1732, 0.6864], ["O", 0.5765, 0.376, 0.463], ["O", 0.7851, 0.5417, 0.5541], ["O", 0.2213, 0.4057, 0.6112], ["Sc", 0.0252, 0.0596, 0.3205], ["H", 0.6666, 0.7418, 0.2527], ["H", 0.0801, 0.3501, 0.2347], ["H", 0.9414, 0.868, 0.2295], ["H", 0.4682, 0.7622, 0.2493], ["H", 0.3765, 0.7772, 0.8427], ["H", 0.1775, 0.5633, 0.8822], ["H", 0.0718, 0.0598, 0.9037], ["H", 0.7358, 0.7883, 0.9022]]}, "structure_after_r2scan": {"lattice_angstrom": [[11.424, 0.0, 0.0], [-5.712, 9.894, 0.0], [0.0, 0.0, 22.69]], "sites_fractional": [["W", 0.1208, 0.5836, 0.0601], ["Se", 0.79, 0.2519, 0.9864], ["Se", 0.7885, 0.2496, 0.1345], ["W", 0.29, 0.917, 0.0607], ["Se", 0.9552, 0.5844, 0.9867], ["Se", 0.9554, 0.5811, 0.1353], ["W", 0.1226, 0.0834, 0.0617], ["Se", 0.7896, 0.7479, 0.9906], ["Se", 0.7897, 0.7499, 0.1354], ["W", 0.2912, 0.418, 0.0614], ["Se", 0.9546, 0.0814, 0.988], ["Se", 0.9555, 0.0837, 0.1355], ["W", 0.4551, 0.7498, 0.0608], ["Se", 0.1225, 0.4155, 0.9874], ["Se", 0.1212, 0.4163, 0.1326], ["W", 0.4564, 0.2501, 0.0614], ["Se", 0.1218, 0.9151, 0.9886], ["Se", 0.1253, 0.9174, 0.1354], ["W", 0.6207, 0.5818, 0.0625], ["Se", 0.2903, 0.2518, 0.9885], ["Se", 0.2898, 0.2505, 0.1354], ["W", 0.7886, 0.9172, 0.062], ["Se", 0.4571, 0.5837, 0.9875], ["Se", 0.4552, 0.5847, 0.1359], ["W", 0.6222, 0.0847, 0.06], ["Se", 0.2891, 0.7502, 0.9866], ["Se", 0.2871, 0.7489, 0.1336], ["W", 0.7896, 0.4173, 0.0607], ["Se", 0.4551, 0.0842, 0.9866], ["Se", 0.4566, 0.0831, 0.1348], ["W", 0.9576, 0.7489, 0.0625], ["Se", 0.622, 0.4173, 0.9877], ["Se", 0.6229, 0.4155, 0.1355], ["W", 0.954, 0.2481, 0.0606], ["Se", 0.6224, 0.917, 0.9872], ["Se", 0.6209, 0.9188, 0.1341], ["O", 0.3717, 0.8343, 0.6823], ["O", 0.0551, 0.2652, 0.818], ["O", 0.5383, 0.533, 0.5928], ["O", 0.0854, 0.6872, 0.2638], ["O", 0.7574, 0.8549, 0.8653], ["Sc", 0.9489, 0.3138, 0.3406], ["Sc", 0.8486, 0.8346, 0.7892], ["Sc", 0.3386, 0.8297, 0.5218], ["O", 0.4791, 0.2523, 0.575], ["O", 0.3334, 0.4381, 0.5059], ["Sc", 0.2075, 0.2726, 0.4559], ["O", 0.6787, 0.8309, 0.2523], ["O", 0.737, 0.9256, 0.7613], ["O", 0.4772, 0.6703, 0.7134], ["O", 0.7746, 0.1547, 0.8307], ["O", 0.2195, 0.2124, 0.2864], ["Sc", 0.3662, 0.9586, 0.7417], ["Sc", 0.6241, 0.6531, 0.6751], ["Sc", 0.7222, 0.9847, 0.3059], ["O", 0.2778, 0.9204, 0.5896], ["O", 0.6107, 0.4655, 0.6883], ["O", 0.8601, 0.9249, 0.3762], ["O", 0.0687, 0.2995, 0.5069], ["O", 0.0112, 0.0144, 0.7656], ["Sc", 0.6496, 0.9452, 0.8334], ["O", 0.1444, 0.0151, 0.3675], ["Sc", 0.4384, 0.9486, 0.3174], ["O", 0.1763, 0.8359, 0.4812], ["O", 0.1648, 0.5568, 0.8418], ["Sc", 0.4524, 0.076, 0.6122], ["Sc", 0.79, 0.5115, 0.738], ["O", 0.4939, 0.145, 0.6983], ["Sc", 0.0673, 0.6733, 0.8063], ["O", 0.1231, 0.4195, 0.2741], ["O", 0.1652, 0.1351, 0.5987], ["O", 0.0541, 0.5227, 0.3612], ["Sc", 0.2518, 0.3776, 0.3272], ["O", 0.6424, 0.3449, 0.7795], ["O", 0.4751, 0.0421, 0.5091], ["Sc", 0.5606, 0.4686, 0.3886], ["O", 0.6245, 0.0885, 0.2954], ["O", 0.3999, 0.7945, 0.258], ["Sc", 0.6631, 0.2712, 0.338], ["Sc", 0.3509, 0.5853, 0.7869], ["Sc", 0.0291, 0.466, 0.6904], ["Sc", 0.4123, 0.7068, 0.4035], ["O", 0.5921, 0.0208, 0.6102], ["Sc", 0.0456, 0.2259, 0.6005], ["Sc", 0.1475, 0.9668, 0.8091], ["O", 0.5108, 0.8418, 0.4806], ["Sc", 0.9138, 0.1337, 0.7539], ["O", 0.5529, 0.643, 0.4257], ["O", 0.9844, 0.5169, 0.4885], ["O", 0.3489, 0.5772, 0.3363], ["O", 0.9938, 0.9208, 0.2641], ["O", 0.156, 0.0872, 0.88], ["Sc", 0.3456, 0.3377, 0.5944], ["O", 0.7521, 0.1192, 0.6981], ["Sc", 0.3235, 0.6411, 0.6542], ["Sc", 0.195, 0.499, 0.5357], ["Sc", 0.7081, 0.848, 0.435], ["O", 0.5274, 0.3312, 0.3198], ["O", 0.3824, 0.6816, 0.5684], ["O", 0.9753, 0.3612, 0.6112], ["Sc", 0.2208, 0.634, 0.2962], ["Sc", 0.5883, 0.0332, 0.4398], ["Sc", 0.1291, 0.7882, 0.6516], ["O", 0.9023, 0.1407, 0.2956], ["Sc", 0.6823, 0.9393, 0.56], ["Sc", 0.1659, 0.1162, 0.6936], ["O", 0.2491, 0.8622, 0.8118], ["O", 0.9038, 0.3357, 0.7495], ["O", 0.788, 0.2444, 0.4066], ["Sc", 0.601, 0.9185, 0.6939], ["O", 0.3172, 0.0071, 0.286], ["Sc", 0.2202, 0.2614, 0.83], ["O", 0.209, 0.5437, 0.7257], ["O", 0.8501, 0.1173, 0.5744], ["Sc", 0.152, 0.9765, 0.542], ["Sc", 0.1204, 0.6734, 0.4274], ["O", 0.4542, 0.7612, 0.8403], ["O", 0.019, 0.7396, 0.3677], ["Sc", 0.4664, 0.3177, 0.7434], ["Sc", 0.3421, 0.1679, 0.3348], ["O", 0.3804, 0.4311, 0.8021], ["Sc", 0.6429, 0.4221, 0.606], ["O", 0.3394, 0.2899, 0.6775], ["O", 0.2617, 0.6411, 0.4671], ["Sc", 0.8558, 0.7582, 0.5388], ["O", 0.6753, 0.8355, 0.6362], ["O", 0.7553, 0.4865, 0.3744], ["Sc", 0.501, 0.6226, 0.5221], ["O", 0.7979, 0.412, 0.6532], ["O", 0.8431, 0.6907, 0.4564], ["O", 0.5818, 0.8954, 0.3741], ["Sc", 0.1248, 0.8657, 0.2988], ["O", 0.354, 0.3339, 0.3916], ["O", 0.2897, 0.7783, 0.3648], ["Sc", 0.923, 0.5613, 0.318], ["Sc", 0.9913, 0.87, 0.4183], ["O", 0.2678, 0.1487, 0.4888], ["O", 0.1294, 0.6181, 0.6126], ["O", 0.7536, 0.035, 0.473], ["Sc", 0.9436, 0.3587, 0.8346], ["O", 0.9011, 0.5068, 0.8261], ["O", 0.6972, 0.7843, 0.5219], ["O", 0.1877, 0.946, 0.708], ["O", 0.8366, 0.3692, 0.2922], ["O", 0.0918, 0.2652, 0.3809], ["O", 0.7746, 0.6853, 0.7325], ["O", 0.7647, 0.3044, 0.5383], ["O", 0.0107, 0.6318, 0.7184], ["O", 0.487, 0.1175, 0.3927], ["O", 0.0092, 0.8117, 0.5974], ["O", 0.9849, 0.9388, 0.4989], ["Sc", 0.9339, 0.5033, 0.5747], ["Sc", 0.7738, 0.2171, 0.6208], ["O", 0.9841, 0.79, 0.8249], ["Sc", 0.4572, 0.1988, 0.4809], ["O", 0.5437, 0.9925, 0.7751], ["Sc", 0.6764, 0.1943, 0.7603], ["O", 0.2885, 0.1623, 0.7792], ["Sc", 0.8706, 0.2376, 0.4894], ["Sc", 0.7924, 0.4939, 0.4635], ["O", 0.0386, 0.1938, 0.6863], ["O", 0.5862, 0.3947, 0.4635], ["O", 0.7934, 0.5571, 0.5552], ["O", 0.2302, 0.4249, 0.6114], ["Sc", 0.0323, 0.0825, 0.3223], ["H", 0.6599, 0.7415, 0.2622], ["H", 0.0883, 0.376, 0.2367], ["H", 0.9057, 0.874, 0.2457], ["H", 0.4768, 0.7839, 0.2476], ["H", 0.3901, 0.7941, 0.8415], ["H", 0.1955, 0.5849, 0.8818], ["H", 0.0729, 0.0556, 0.9017], ["H", 0.7596, 0.8134, 0.9019]]}, "definitions": "The barrier for holes is the channel's valence edge less the insulator's, and that for electrons is the insulator's conduction edge less the channel's. By our own rule, the glass's valence edge passes over one filled level for every 20 anions, which in oxides usually puts it 0.2 to 0.7 eV under the highest, and with nitrogen can put it further. Its conduction edge passes over up to as many empty levels that are spread over fewer than ten atoms.", "run_times": ["r²SCAN and HSE06 on the channel in our DFT code, 2 runs (3 to 12 atoms): 24 to 45 s each on 16 vCPUs (AMD EPYC, Intel Xeon).", "melt, quench and vibrations of the glass with PET-MAD, 6 runs (105 atoms): 959 to 2,937 s each on 4 vCPUs (AMD EPYC, Intel Xeon).", "r²SCAN relaxation of the glass in our DFT code, 6 runs (105 atoms): 75 to 466 s each on 16 vCPUs (AMD EPYC, Intel Xeon).", "levels of the glass in our DFT code, once with HSE06 and twice with dielectric-dependent PBE0, 6 runs (105 atoms): 253 to 497 s each on 16 vCPUs (AMD EPYC).", "melt and quench of the film with PET-MAD, 16 runs (137 atoms): 1,564 to 3,142 s each on 4 vCPUs (AMD EPYC).", "relaxation of the sheet on the film with PET-MAD and D3, 16 runs (173 atoms): 366 to 597 s each on 4 vCPUs (AMD EPYC, Intel Xeon).", "r²SCAN+rVV10 relaxation of the stack in our DFT code, 16 runs (173 atoms): 78 to 291 s each on 16 vCPUs (AMD EPYC, Intel Xeon)."]}